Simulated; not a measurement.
{"formula": "CrN", "space_group": "Pmmn", "property": "the optical frequencies, with the atoms that move in each", "method": {"name": "lattice dynamics at Γ, starting from the crystal as relaxed in PBE+D3", "program": "our DFT code", "run_in": "PBE+D3", "as_run": ["Our DFT code calculated the vibrations at Γ by perturbation theory in PBE+D3, for the relaxed crystal, in its magnetic order."], "in_general": "The harmonic frequencies at the zone centre of the primitive cell are calculated in the ground state's own method and magnetic order, for a metal or an insulator. They leave out the longitudinal shift, anharmonicity and the rest of the zone, so they can't show that a crystal is stable. Against 15 or more crystals' measurements, r²SCAN's and HSE06's highest frequency was typically 2 or 3% off, more if soft. Our DFT code gives the force constants, or VASP the forces on displaced atoms, from which our own scripts take them. The scripts impose the crystal's symmetry and the acoustic sum rule, and find the modes."}, "notes": ["Our DFT code calculated the vibrations at Γ by perturbation theory in PBE+D3, for the relaxed crystal, in its magnetic order."], "values": {"lowest_optical_vibration_at_Γ_in_cm⁻¹": 215, "highest_vibration_at_Γ_without_the_longitudinal_shift_in_cm⁻¹": 548}, "structure": {"origin_choice": 2, "cell": {"a": 2.976, "b": 4.052, "c": 2.831}, "sites": [["Cr", "2a", 0.25, 0.25, 0.2034], ["N", "2b", 0.25, 0.75, 0.2874]], "relaxed_in": "PBE+D3", "starting_structure": "a measured one from the Crystallography Open Database"}, "notes_on_the_results": {"notes": ["Optical vibrations at Γ in cm⁻¹, each with the element that has the largest share of its kinetic energy: 215 (79% N), 217 (93% Cr), 221 (99% Cr), 250 (96% Cr), 362 (79% N), 380 (99% N), 447 (79% N), 476 (93% N), 548 (96% N).", "Each element's frequency in cm⁻¹, if one of its atoms moved in every primitive cell, all in step, with the other atoms held, as a root mean square over sites and directions: Cr 209 and N 397. That leaves out the forces between an atom and its own copies, the nearest 2.8 Å away, so an atom that moved alone could be far faster. The root mean square of all the frequencies at Γ, with the three acoustic ones as zero, is 317 cm⁻¹."]}, "run_times": {"this_calculation": ["Our DFT code, PBE+D3 DFPT Γ-point phonons with their ground state (8 atoms, 1,296 k-points, spin-polarised): 6.9 min on 16 vCPUs (Intel Xeon)."]}}